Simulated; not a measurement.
{"step": "Ru(cymene)(chd)* → Ru(cyclo[C(C(CH3)2)CHCHC(CH3)CHCH])(chd)* + H*", "covered_by": "NH*, 9 in the cell, or 5.7 a nm²", "abbreviations": {"cymene": "p-cymene, C10H14", "chd": "1,3-cyclohexadiene, C6H8"}, "face": "Ru(0001)", "about": "Part of a network of reactions for the thermal atomic layer deposition of Ru on itself. The slab was cut from the crystal at rev-vdW-DF2's lattice (a = 2.711, c = 4.276 Å), and is 6.4 Å thick, with its lowest 50% of atoms held. In rev-vdW-DF2's tests of this slab with Cl, CO and an adatom, a finer k-mesh than the energies' moved an energy of adsorption by up to 0.01 eV (0.5%), a wider cell (where the site was the same) by 0.01 eV (0.6%), and more held layers by 0.07 eV (3.3%), where the percentages are of those energies' mean size.", "method": "Plane-wave PAW DFT in our DFT code. rev-vdW-DF2 made the structures and vibrations, from starts that learned potentials proposed, and r²SCAN+rVV10, optB88-vdW and RPBE are single points on those structures. optB88-vdW is close kin to rev-vdW-DF2, so their agreement shows little. RPBE has no dispersion, so it binds large fragments too weakly, to the slab and to each other. A star marks what is adsorbed. Energies are electronic, with no zero-point energy unless they say so. PET-MAD ran with D3 dispersion. The slab is Ru100, with its lowest 50 atoms held, in a cell of 1.59 nm² by 27.5 Å, with a dipole correction. Its k-mesh is 2×2 shifted for structures and 3×3 shifted for energies, which are extrapolated from a Gaussian smearing of 0.2 eV. Each energy had a search for lower electronic states. rev-vdW-DF2's also tested for a magnet, and the other methods have spin only where it found one. In a bond or a structure the slab's atoms are marked (s) and the layer's (l), and z is from the slab's highest atom under the layer alone. Atoms count as bonded within 1.22 times the sum of their covalent radii plus 0.1 Å, and hollows of different stacking aren't told apart. Wavenumbers are with the slab held still, so by the reduced mass the stretch of a bond to one of its atoms is too low, by up to about half where that atom is much the lighter. The layer is held still too, so the stretch of a heavy atom's bond to one of its light atoms can be several times too low. The layer's copies are spectators, and whatever the equation names is added to them. Every structure has that same count, which stay whole on the slab but are arranged anew, and its energy is taken against the layer alone, as its own search arranged it, which needn't be the lowest way. What is added can squeeze the spectators into the rest of a small cell, which can cost more than on a wide face at this coverage. Only a metal atom that is added, bare or in a complex, may bond to spectators, and not if one of its ligands is their like. Any other bond to one counts as another species, and so as another step. Whether such a layer would form, or last at a process's temperature, isn't tested here. Each reactant and product is at its lowest found, in a cell of its own with the whole layer. But Ru(cymene)(chd)* was sought by landing the free molecule, so a lower form may lie behind a barrier. A path may pass through such a form, and the values still count from the given one.", "the_layer_alone_in_rev-vdW-DF2": {"copies_by_their_bonds": {"N to 3 Ru": 9}}, "search": "The learned potential PET-MAD began 18 scans and 40 guesses with the bonds half made, tried tops in 64 further arrangements of the spectators, and refined the lowest. DFT tried 3 of its lowest paths, and a lower one may exist. Moves between sites, of the spectators too, are taken to be faster than the step.", "known_errors": ["Against 15 barriers of small molecules on Ru, Rh, Ir and NiAl, derived from measurements (three are those of functionals that match molecular beams, one of them RPBE), the mean absolute error was 0.41 eV (46% of the mean size) in rev-vdW-DF2, 0.50 (55%) in r²SCAN+rVV10, 0.35 (39%) in optB88-vdW and 0.16 (18%) in RPBE. On average rev-vdW-DF2 put the 7 from the gas 0.56 eV (77%) too low, the 5 splittings on the surface 0.29 eV (31%) too low and the 3 recombinations 0.28 eV (22%) too high. In rev-vdW-DF2, 29 differences between them of over 0.2 eV (0.87 on average) were 58% off, and 86% had the right sign. So rev-vdW-DF2 missed our pass mark (0.2 eV and 25%, with differences under 50% off and 85% right in sign). RPBE met it. Trends between faces are barely tested. No measured case had a halogen, a precursor or a large ligand, or was on Mo or a silicide.", "In all 26 whole reactions that were checked against tabulated enthalpies (of metal halides, carbonyls and RuO₄), all four methods put the way from the gaseous precursor to the film too far uphill, by a mean 1.6 to 1.9 eV a molecule (47% to 57% of the mean size). Their spread doesn't show this error, and how it's shared among the steps is unknown.", "That check is of clean faces. Among spectators only two values were checked, water's binding among O on Ru and CO's barrier to burning among O on Rh (with 0.44 of a layer, against the measured 0.5), and the mean absolute error was 0.18 eV (20% of the mean size) in rev-vdW-DF2, 0.33 (37%) in r²SCAN+rVV10, 0.18 (21%) in optB88-vdW and 0.27 (30%) in RPBE. These are too few for a pass.", "A lower arrangement may exist. A fragment that is no step's reactant has seldom had such a start.", "Of 161 random states and tops on covered faces, a search twice as long from another seed found one lower by over 0.1 eV for 29 (18%), by 1.12 eV at most, and only a higher one for 25. It found one for 1 of the 2 that had none.", "In 14 random cases with no spin in the narrower cells, VASP's r²SCAN+rVV10 gave the saddles' heights over their two ends within 0.008 eV of this program's on average (1.0% of their mean size), and 0.04 eV at worst."], "outcome": "The top is a saddle that was converged on DFT's forces, with a negative curvature along its mode. DFT relaxations from its two sides gave the structures before and after it. Those could stop at 0.05 eV/Å, so either may be a shelf and no true minimum.", "top_above_the_reactants_eV": {"covered": {"rev-vdW-DF2": 0.76, "r²SCAN+rVV10": 0.62, "optB88-vdW": 1.15, "RPBE": 2.47, "range": "1.85 eV, 148% of their mean size (0.53 eV without RPBE)"}, "clean": {"rev-vdW-DF2": 0.25, "r²SCAN+rVV10": 0.25, "optB88-vdW": 0.34, "RPBE": 0.44}}, "top_above_the_free_molecule_eV": {"covered": {"rev-vdW-DF2": -0.35, "r²SCAN+rVV10": -0.77, "optB88-vdW": -0.23, "RPBE": 2.9, "range": "3.67 eV, 345% of their mean size (0.54 eV without RPBE)", "signs": "differ, but only by RPBE's"}, "clean": {"rev-vdW-DF2": -1.58, "r²SCAN+rVV10": -2.09, "optB88-vdW": -1.42, "RPBE": 1.48}}, "rise_of_the_top_from_the_clean_face_eV": {"rev-vdW-DF2": 1.23, "r²SCAN+rVV10": 1.32, "optB88-vdW": 1.19, "RPBE": 1.42, "range": "0.23 eV, 18% of their mean size (0.13 eV without RPBE)", "signs": "agree"}, "rates": {"about": "By transition-state theory, at kT/h over the highest in free energy of the top and the two sides, with no tunnelling, diffusion or count of equivalent paths. Where two fragments meet, a constant is per site, and is to be multiplied by both coverages. The adsorbate's atoms vibrate harmonically on a rigid slab, with imaginary modes and those under 50 cm⁻¹ raised to that, which understates the entropy of what is loosely bound. They leave out the layer's own vibrations and the entropy of its arrangements. The products apart have no energy here, so no rise to them is counted.", "°C": [200, 300, 400], "forward": {"rev-vdW-DF2_zero_point_change_to_the_top_eV": -0.26, "rev-vdW-DF2_prefactor_over_the_top_at_300_°C_per_s": "1.2e+12", "log10_rate_constant_per_s": {"rev-vdW-DF2": [6.6, 7.6, 8.4], "r²SCAN+rVV10": [8.1, 8.9, 9.5], "optB88-vdW": [2.4, 4.2, 5.4], "RPBE": [-11.6, -7.4, -4.4], "range": [19.7, 16.3, 13.9], "range_without_RPBE": [5.7, 4.7, 4.1]}}, "from_the_gas": {"about": "Of an ideal gas that is trapped at every collision, and then either leaves or takes this step, on 15 sites a nm². It assumes a free way to where the path begins, which may be a ready hole in the layer, so the real chance may be orders of magnitude lower.", "collisions_per_site_and_s_at_10_Pa": [4500.0, 4100.0, 3800.0], "log10_chance_per_collision_if_the_way_in_is_free": {"rev-vdW-DF2": [-0.3, -1.0, -1.5], "r²SCAN+rVV10": [0.0, 0.0, 0.0], "optB88-vdW": [-1.4, -2.0, -2.4], "RPBE": [-34.7, -29.5, -25.8], "range": [34.7, 29.5, 25.8], "range_without_RPBE": [1.4, 2.0, 2.4]}}}, "in_rev-vdW-DF2": {"apart": {"Ru(cymene)(chd)*": "no bond to the slab"}, "along_the_path": {"before": {"eV_against_the_top_on_the_structures_mesh": -0.39, "parting_C12–H13_Å": 1.14, "bonded": "C to 1 Ru (×3)"}, "top": {"eV_against_the_top_on_the_structures_mesh": 0.0, "parting_C12–H13_Å": 1.5, "bonded": "C to 1 Ru (×4); H to 1 Ru"}, "after": {"eV_against_the_top_on_the_structures_mesh": -0.44, "parting_C12–H13_Å": 2.31, "bonded": "C to 1 Ru (×4); H to 3 Ru"}}, "at_the_top": {"bonds_to_the_slab_Å": {"C6–Ru(s)": [2.38], "C9–Ru(s)": [2.26], "C12–Ru(s)": [2.45], "H13–Ru(s)": [1.71], "C22–Ru(s)": [2.26]}, "own_bonds_Å": {"Ru1–C6": 2.28, "C2–C6": 1.52, "Ru1–C7": 2.29, "C6–C7": 1.45, "Ru1–C9": 2.3, "C7–C9": 1.46, "Ru1–C11": 2.25, "C9–C11": 1.47, "C11–C12": 1.49, "C12–C14": 1.53, "C12–C18": 1.52, "Ru1–C22": 2.31, "C11–C22": 1.47, "Ru1–C24": 2.26, "C6–C24": 1.46, "C22–C24": 1.46, "Ru1–C26": 2.13, "Ru1–C28": 2.13, "C26–C28": 1.43, "Ru1–C30": 2.14, "C28–C30": 1.44, "C30–C32": 1.52, "C32–C35": 1.54, "Ru1–C38": 2.15, "C26–C38": 1.44, "C35–C38": 1.52}, "bader_charge_e": -0.37, "bader_charges_e": {"Ru1": 0.62, "C2": 0.03, "C6": -0.14, "C7": -0.14, "C9": -0.18, "C11": -0.08, "C12": -0.06, "C14": 0.02, "C18": 0.02, "C22": -0.17, "C24": -0.14, "C26": -0.11, "C28": -0.11, "C30": -0.1, "C32": 0.06, "C35": 0.06, "C38": -0.1}, "work_function_eV": {"the_layer_alone": 3.68, "with_it": 3.38}, "wavenumbers_cm-1": "895i 45i 40 47 56 79 80 96 100 147 153 156 166 183 207 218 223 240 256 264 285 317 347 366 375 382 411 414 430 450 454 472 515 536 564 569 583 613 641 729 770 782 786 807 825 836 838 844 854 868 878 907 921 926 937 978 980 994 1004 1007 1030 1033 1047 1060 1090 1090 1119 1128 1132 1158 1216 1220 1229 1235 1262 1281 1293 1304 1330 1342 1343 1349 1377 1378 1391 1399 1403 1407 1413 1419 1423 1425 1439 1441 1453 1734 2891 2904 2906 2912 2929 2934 2953 2965 2980 2997 3002 3005 3011 3015 3017 3019 3021 3055 3069 3117 3127", "to_the_nearest_spectators_Å": ["H3–H(l) 2.33", "H10–N(l) 2.42", "H23–N(l) 2.47"], "structure_Å": "Ru1 0.00 0.00 3.95; C2 2.52 -1.53 2.88; H3 3.40 -0.87 2.87; H4 2.32 -1.84 3.91; H5 2.80 -2.42 2.28; C6 1.33 -0.80 2.28; C7 0.03 -1.45 2.18; H8 -0.02 -2.53 2.36; C9 -1.22 -0.71 2.14; H10 -2.12 -1.26 2.40; C11 -1.24 0.76 2.23; C12 -2.50 1.53 2.38; H13 -3.21 2.29 1.30; C14 -2.30 2.85 3.14; H15 -3.27 3.36 3.25; H16 -1.64 3.55 2.61; H17 -1.90 2.64 4.15; C18 -3.66 0.77 3.01; H19 -3.44 0.57 4.07; H20 -3.88 -0.18 2.49; H21 -4.58 1.37 2.94; C22 0.07 1.42 2.12; H23 0.14 2.48 2.37; C24 1.30 0.65 2.22; H25 2.23 1.20 2.39; C26 -0.22 1.04 5.80; H27 -0.63 2.05 5.85; C28 -1.07 -0.11 5.79; H29 -2.16 -0.02 5.84; C30 -0.37 -1.35 5.58; H31 -0.99 -2.23 5.37; C32 0.91 -1.63 6.34; H33 0.67 -1.93 7.38; H34 1.42 -2.50 5.89; C35 1.83 -0.39 6.34; H36 2.79 -0.63 5.85; H37 2.08 -0.08 7.37; C38 1.17 0.76 5.59; H39 1.82 1.62 5.40; Ru(s) 1.54 -0.89 -0.10; Ru(s) -1.18 -0.90 -0.12; Ru(s) -2.57 1.47 -0.06; Ru(s) 0.19 1.46 -0.13; H(l) 5.50 -0.09 2.20; N(l) -3.87 -2.38 1.15; N(l) 0.09 4.63 1.15"}}, "notes": ["Ru(cymene)(chd)* is bound differently on the clean face (C to 1 Ru (×3); H to 1 Ru), so the two faces' values are of unlike states.", "In RPBE the reactant lies above the free molecule at this structure, so barriers and rates from that state mean little there."], "doubts": ["The barrier to getting through the layer from the gas has no estimate here, and may be what limits this step."], "run_times": ["a search for a fragment's layers with the learned potential PET-MAD (162 atoms): 2,599 s on 16 vCPUs (AMD EPYC).", "anneals by molecular dynamics, and relaxations with a learned potential, and not DFT (118 atoms): 104 s on one shared H100.", "relaxations with a learned potential, and not DFT (118 atoms): 1 s on one shared H100.", "rev-vdW-DF2 relaxation of a slab in our DFT code, 4 runs (118 atoms): 101 to 317 s each on 16 vCPUs (AMD EPYC, Intel Xeon).", "rev-vdW-DF2 single point on a slab in our DFT code, with a search for lower electronic states, 3 runs (118 atoms): 50 to 2,722 s each on 16 vCPUs (AMD EPYC, Intel Xeon).", "a search for a fragment's poses with the learned potential PET-MAD (139 atoms): 688 s on 16 vCPUs (AMD EPYC).", "a search for a step's saddles with the learned potential PET-MAD, 2 runs (139 to 157 atoms): 743 to 2,186 s each on 16 vCPUs (AMD EPYC).", "a search for a fragment's poses among spectators with the learned potential PET-MAD (157 atoms): 820 s on 16 vCPUs (AMD EPYC).", "rev-vdW-DF2 search for a saddle and its ends in our DFT code, with the learned potential PET-MAD choosing the steps (157 atoms): 3,603 s on 16 vCPUs (AMD EPYC).", "r²SCAN+rVV10 single point on a slab in our DFT code, with a search for lower electronic states, 2 runs (118 to 157 atoms): 401 to 1,071 s each on 16 vCPUs (AMD EPYC, Intel Xeon).", "optB88-vdW single point on a slab in our DFT code, with a search for lower electronic states, 2 runs (118 to 157 atoms): 131 to 217 s each on 16 vCPUs (AMD EPYC, Intel Xeon).", "RPBE single point on a slab in our DFT code, with a search for lower electronic states, 2 runs (118 to 157 atoms): 74 to 161 s each on 16 vCPUs (AMD EPYC).", "a run of our DFT code that needed more memory (157 atoms): 548 s on 16 vCPUs (Intel Xeon).", "rev-vdW-DF2 single point on a slab in our DFT code, with a search for lower electronic states (157 atoms): 486 s on 32 vCPUs (AMD EPYC).", "rev-vdW-DF2 force constants of an adsorbate by finite differences in our DFT code, 7 runs (157 atoms): 1,682 to 4,716 s each on 16 vCPUs (AMD EPYC, Intel Xeon)."]}